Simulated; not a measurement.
{"material": "amorphous SiO₂/largely crystalline HfO₂ with an oxide layer of Sr, at 3.6×10¹⁴ cations/cm²", "family": "thinner and thicker dipole layers between amorphous silica and largely crystalline hafnia", "design": {"dopant": "Sr", "codopant": null, "share": 50, "cations": 4}, "added_cations_1e14_per_cm2": {"Sr": 3.63}, "method": "Learned potentials made this structure. NEP89 quenched the two films, and PET-MAD relaxed them, and then, with every mass set to 25 u, melted the middle of the stack at 5000 K, held it at 3200 K for 4.5 ps, cooled it to 1400 K in 9 ps and then to 100 K, and relaxed it. r²SCAN at 500 eV (PAW, Γ point, dipole correction) then relaxed it for up to 12 steps, towards 0.12 eV/Å. Atoms tagged 0 stayed where the potentials put them, and those tagged 2 moved as one body. The undoped stacks' and crystalline oxides' values were calculated beforehand in the DFT code, with the same PAW files. A threshold shift is the vacuum step of a blank, which is the same stack with a layer of HfO₂, less this stack's. The blank's layer has as many cations as this one. What HSE06 adds to the blank is taken from a blank with eight. No cell was tested for whether bonds still join the silica to the hafnia.", "check_against_measurements": "At this dose the method failed its check. With La, Al and Y, mean shifts from the blank were 0.165 V off, where predicting no shift gives 0.166, though the three came out in the measured order. From the stack with no layer, which wasn't the check's zero, they were 0.05 V off. The measured values were interpolated or scaled from other doses, and the other elements and quantities are unchecked at this one. Measured with Sr alone, in other stacks: the most negative of five caps of unknown dose (Kirsch et al., Applied Physics Letters, 2008), whose shifts were 0.25 to 0.6 V in size (Sivasubramani et al., VLSI Symposium 2007).", "limits": "There is no silicon channel, gate metal or fixed charge, and the layer was put at the interface by hand. The potentials have no explicit long-range electrostatics. PET-MAD's energies favour large dipoles more than r²SCAN's do, so it probably exaggerates differences between layers. The slab's free faces can set its gap. The melt's height is fixed by an assumed volume for each oxide, which the added thickness mostly repeats.", "note": "This is one small glass. Its step scatters from glass to glass by 0.6 to 1.2 V, depending on the layer, so only the mean of many is a prediction. A state's shares are as the DFT code divides it among the atoms, and another division would give other shares.", "zero_of_the_shifts": "The blank only adds HfO₂ to HfO₂, which should shift nothing, yet its vacuum step lies 0.21 ± 0.05 V from that of the stack with no layer, for an unknown cause. So the zero of these shifts is unsure by about that much, and those from the blank were mostly more negative than the measured ones.", "threshold_shift_of_all_cells_V": {"mean": -0.639, "standard_error": 0.076, "cells": 128, "mean_from_the_stack_with_no_layer": -0.425}, "r2SCAN": {"vacuum_step_hafnia_less_silica_eV": -1.015, "slab_gap_eV": 4.072, "highest_filled_state_shares": {"O": 0.94, "Si": 0.05, "Hf": 0.0, "Sr": 0.01}, "lowest_empty_state_shares": {"O": 0.4, "Si": 0.0, "Hf": 0.6, "Sr": 0.0}, "threshold_shift_V": -0.772, "largest_force_left_eV_per_angstrom": 0.375, "dopants": {"Sr": {"effective_coordination_number": 5.33, "oxygen_bond_angstrom": 2.538, "share_of_its_oxygens_on_Si": 0.7, "share_of_its_oxygens_on_Hf": 0.55}}, "Si_O_Si_bridges": 42, "oxygens_on_one_Si": 12, "O_O_bonds": 0}, "structure_from_the_learned_potentials": {"cell_angstrom": [10.5, 10.5, 28.0], "elements": "O O O O O Si Si O Si Si Si Si O O O O O O Si O O O Si O Si Si O Si Si O O O O O O Si O O O O Si O O O O Si Si Si O O O Si Si Si O O O O O O O Si O O O Si O O Si Si O O Hf O O O Hf Hf O O O O Hf O O Hf O O Hf O Hf O O O Hf O O O O O Hf Hf O O O O O O O Hf O O O O O O O Hf Hf Hf Hf O O O O O Hf O O Hf Hf O O Hf Hf O O Hf Hf O Hf Hf O O Sr O Sr Sr Sr O O O", "tags": "00011101110100101100001110110011101000110001010010101100001001111000111112211211212111211122221112222112222221121112112221112222221211211211122111111111", "positions_angstrom": [[0.65, 7.372, 8.945], [7.923, 1.244, 9.174], [8.606, 9.774, 6.161], [3.104, 3.955, 13.205], [2.882, 10.452, 11.222], [7.519, 7.016, 10.389], [7.054, 9.508, 6.603], [6.876, 8.152, 11.281], [8.117, 2.825, 9.529], [6.105, 4.386, 11.302], [3.577, 5.791, 7.536], [4.448, 0.42, 11.496], [9.646, 9.429, 8.468], [1.666, 3.479, 5.609], [9.129, 7.5, 10.494], [0.365, 2.667, 7.707], [8.971, 2.273, 12.898], [3.898, 7.29, 10.838], [6.63, 6.561, 7.339], [2.725, 1.775, 7.23], [2.504, 6.864, 6.937], [7.392, 6.573, 8.783], [4.412, 3.023, 13.277], [0.627, 1.261, 11.654], [9.254, 5.641, 15.488], [6.426, 0.661, 8.911], [5.436, 0.47, 10.196], [10.142, 2.569, 11.804], [10.016, 9.482, 6.9], [9.395, 3.806, 5.836], [9.485, 2.985, 10.398], [0.551, 3.71, 12.477], [4.963, 10.019, 12.701], [0.58, 0.2, 6.717], [5.765, 3.896, 12.856], [1.262, 1.297, 7.72], [8.175, 3.65, 8.149], [7.003, 2.709, 5.91], [6.829, 3.217, 10.439], [4.664, 4.774, 10.706], [0.353, 3.848, 6.56], [1.536, 0.612, 9.149], [5.041, 6.431, 7.628], [4.288, 1.94, 12.074], [3.737, 4.37, 6.79], [1.785, 4.718, 12.728], [5.783, 1.675, 6.219], [3.136, 2.977, 6.225], [8.026, 6.096, 16.502], [4.432, 2.27, 5.492], [4.273, 2.334, 14.738], [7.929, 3.869, 6.563], [3.416, 5.854, 10.462], [1.391, 0.165, 10.681], [6.676, 9.743, 8.176], [6.801, 7.912, 6.434], [5.627, 1.62, 7.853], [6.175, 0.134, 5.777], [8.767, 4.546, 14.39], [0.434, 5.36, 7.177], [0.163, 8.031, 6.484], [10.175, 8.418, 9.65], [0.436, 9.334, 10.784], [7.179, 5.623, 11.255], [1.446, 5.646, 14.022], [0.928, 6.899, 7.39], [2.892, 5.455, 8.967], [7.207, 5.324, 6.452], [8.831, 2.898, 14.417], [2.375, 5.944, 15.327], [2.089, 5.473, 11.37], [1.792, 1.817, 16.896], [10.294, 2.625, 17.321], [1.764, 0.146, 20.495], [0.008, 8.251, 22.505], [7.047, 6.248, 18.878], [6.917, 7.972, 16.578], [3.511, 1.562, 20.979], [2.664, 4.609, 16.238], [0.26, 9.364, 18.129], [7.012, 0.192, 22.45], [8.761, 1.104, 17.041], [0.009, 6.811, 20.982], [0.012, 9.632, 14.582], [5.264, 1.32, 16.872], [8.902, 5.44, 18.376], [5.259, 7.925, 20.692], [3.5, 9.34, 18.586], [1.866, 0.13, 18.273], [7.467, 2.326, 15.094], [5.26, 9.399, 22.08], [8.771, 5.397, 20.496], [3.51, 0.193, 22.451], [8.757, 7.923, 20.694], [3.707, 2.782, 17.067], [3.574, 1.412, 18.757], [0.389, 3.927, 18.71], [7.006, 8.251, 22.508], [5.26, 2.677, 20.688], [7.012, 5.442, 22.451], [5.26, 4.148, 22.079], [1.681, 5.351, 18.274], [5.136, 9.26, 16.548], [0.013, 5.442, 22.455], [3.51, 5.444, 22.453], [3.511, 8.253, 22.506], [8.771, 0.145, 20.496], [1.762, 5.396, 20.496], [0.012, 0.191, 22.453], [0.212, 8.516, 16.14], [3.412, 4.111, 18.558], [8.76, 2.674, 20.693], [3.399, 6.66, 18.709], [2.137, 9.543, 16.4], [1.646, 6.866, 16.568], [1.76, 7.924, 20.695], [9.83, 7.016, 14.889], [3.569, 8.038, 16.977], [3.509, 6.813, 20.981], [7.008, 6.812, 20.982], [1.76, 9.398, 22.081], [5.262, 6.772, 16.968], [8.431, 3.556, 17.904], [10.178, 2.476, 15.224], [5.265, 0.15, 20.495], [0.012, 3.001, 22.503], [8.761, 9.397, 22.081], [7.008, 3.003, 22.504], [1.763, 2.674, 20.691], [1.763, 4.147, 22.08], [8.864, 10.167, 18.383], [3.512, 3.002, 22.505], [0.054, 1.253, 18.85], [5.13, 5.416, 18.405], [7.009, 1.564, 20.98], [0.026, 6.566, 18.847], [6.899, 1.316, 18.881], [8.764, 4.148, 22.08], [5.262, 10.429, 18.384], [6.955, 9.259, 18.353], [7.039, 2.366, 17.136], [0.012, 1.561, 20.979], [5.261, 5.398, 20.494], [5.602, 3.841, 17.247], [5.068, 7.65, 12.831], [10.233, 4.938, 16.596], [8.893, 8.445, 13.102], [1.525, 0.923, 14.531], [5.912, 0.293, 14.685], [3.535, 7.006, 14.983], [8.82, 8.716, 16.853], [6.96, 8.454, 14.684]]}, "structure_after_r2SCAN": {"cell_angstrom": [10.5, 10.5, 28.0], "elements": "O O O O O Si Si O Si Si Si Si O O O O O O Si O O O Si O Si Si O Si Si O O O O O O Si O O O O Si O O O O Si Si Si O O O Si Si Si O O O O O O O Si O O O Si O O Si Si O O Hf O O O Hf Hf O O O O Hf O O Hf O O Hf O Hf O O O Hf O O O O O Hf Hf O O O O O O O Hf O O O O O O O Hf Hf Hf Hf O O O O O Hf O O Hf Hf O O Hf Hf O O Hf Hf O Hf Hf O O Sr O Sr Sr Sr O O O", "tags": "00011101110100101100001110110011101000110001010010101100001001111000111112211211212111211122221112222112222221121112112221112222221211211211122111111111", "positions_angstrom": [[0.65, 7.372, 8.945], [7.923, 1.244, 9.174], [8.606, 9.774, 6.161], [2.994, 3.36, 12.85], [2.963, 10.575, 11.244], [7.539, 7.145, 10.341], [7.054, 9.508, 6.603], [7.023, 8.401, 11.144], [8.211, 2.808, 9.507], [6.194, 4.461, 11.218], [3.577, 5.791, 7.536], [4.581, 0.288, 11.532], [9.646, 9.429, 8.468], [1.666, 3.479, 5.609], [9.196, 7.488, 10.474], [0.365, 2.667, 7.707], [9.127, 2.365, 12.688], [4.381, 7.185, 10.604], [6.63, 6.561, 7.339], [2.725, 1.775, 7.23], [2.504, 6.864, 6.937], [7.392, 6.573, 8.783], [4.548, 3.002, 13.199], [0.786, 1.353, 11.631], [9.669, 5.697, 15.227], [6.426, 0.661, 8.911], [5.472, 0.392, 10.186], [10.3, 2.66, 11.62], [10.016, 9.482, 6.9], [9.395, 3.806, 5.836], [9.674, 2.899, 10.173], [0.591, 3.966, 12.104], [4.907, 9.791, 12.722], [0.58, 0.2, 6.717], [5.661, 4.135, 12.761], [1.262, 1.297, 7.72], [8.175, 3.65, 8.149], [7.003, 2.709, 5.91], [7.092, 3.289, 10.571], [4.832, 4.595, 10.381], [0.353, 3.848, 6.56], [1.536, 0.612, 9.149], [5.041, 6.431, 7.628], [4.861, 1.748, 12.229], [3.737, 4.37, 6.79], [1.99, 4.601, 12.587], [5.783, 1.675, 6.219], [3.136, 2.977, 6.225], [8.472, 6.181, 16.256], [4.432, 2.27, 5.492], [4.492, 2.523, 14.731], [7.929, 3.869, 6.563], [3.696, 5.81, 10.344], [1.469, 0.206, 10.685], [6.676, 9.743, 8.176], [6.801, 7.912, 6.434], [5.627, 1.62, 7.853], [6.175, 0.134, 5.777], [9.081, 4.62, 14.155], [0.434, 5.36, 7.177], [0.163, 8.031, 6.484], [10.21, 8.443, 9.645], [0.499, 9.37, 10.776], [7.107, 5.818, 11.283], [1.802, 5.423, 13.96], [0.928, 6.899, 7.39], [2.892, 5.455, 8.967], [7.207, 5.324, 6.452], [9.135, 2.977, 14.206], [2.735, 5.927, 15.178], [2.565, 5.563, 11.493], [2.202, 1.846, 16.644], [10.726, 2.668, 17.044], [2.228, 0.172, 20.232], [0.473, 8.277, 22.242], [7.498, 6.293, 18.613], [7.349, 8.022, 16.342], [3.976, 1.588, 20.716], [3.088, 4.645, 16.121], [0.69, 9.412, 17.866], [7.477, 0.218, 22.187], [9.207, 1.154, 16.76], [0.474, 6.837, 20.719], [0.438, 9.689, 14.336], [5.712, 1.329, 16.629], [9.363, 5.472, 18.114], [5.724, 7.951, 20.429], [3.93, 9.368, 18.336], [2.291, 0.16, 18.016], [7.785, 2.393, 14.882], [5.725, 9.424, 21.817], [9.236, 5.423, 20.233], [3.975, 0.219, 22.189], [9.222, 7.949, 20.431], [4.144, 2.813, 16.875], [4.016, 1.428, 18.51], [0.815, 3.972, 18.441], [7.471, 8.277, 22.245], [5.725, 2.702, 20.425], [7.476, 5.467, 22.188], [5.725, 4.174, 21.816], [2.148, 5.375, 18.08], [5.549, 9.286, 16.301], [0.478, 5.468, 22.192], [3.975, 5.469, 22.19], [3.976, 8.279, 22.243], [9.236, 0.171, 20.233], [2.227, 5.421, 20.233], [0.477, 0.217, 22.19], [0.642, 8.568, 15.884], [3.885, 4.152, 18.382], [9.225, 2.7, 20.43], [3.867, 6.709, 18.459], [2.574, 9.566, 16.144], [2.036, 6.893, 16.368], [2.224, 7.95, 20.432], [10.283, 7.054, 14.617], [3.998, 8.067, 16.738], [3.974, 6.839, 20.718], [7.473, 6.838, 20.719], [2.225, 9.424, 21.818], [5.693, 6.794, 16.678], [8.861, 3.594, 17.647], [10.526, 2.546, 14.929], [5.73, 0.175, 20.232], [0.477, 3.027, 22.24], [9.226, 9.423, 21.818], [7.473, 3.028, 22.242], [2.228, 2.7, 20.429], [2.228, 4.173, 21.818], [9.29, 10.226, 18.114], [3.977, 3.028, 22.242], [0.489, 1.296, 18.588], [5.59, 5.461, 18.144], [7.474, 1.59, 20.717], [0.478, 6.603, 18.592], [7.381, 1.307, 18.627], [9.228, 4.173, 21.817], [5.698, 10.443, 18.131], [7.389, 9.278, 18.093], [7.467, 2.397, 16.914], [0.476, 1.586, 20.716], [5.726, 5.424, 20.231], [6.039, 3.86, 17.039], [5.409, 7.494, 12.749], [10.632, 4.956, 16.315], [9.244, 8.543, 12.942], [1.952, 0.988, 14.27], [6.216, 0.324, 14.412], [3.879, 6.958, 14.739], [9.252, 8.797, 16.567], [7.347, 8.526, 14.45]]}, "run_times": ["melt and quench of 2 cells with the learned potential PET-MAD, 64 runs (152 atoms): 2,214 to 6,472 s each on 4 vCPUs (AMD EPYC, Intel Xeon).", "r²SCAN relaxation, 128 runs (152 atoms): 79 to 532 s each on 16 vCPUs (AMD EPYC, Intel Xeon).", "HSE06 single point, 4 runs (152 atoms): 392 to 471 s each on 16 vCPUs (AMD EPYC)."]}